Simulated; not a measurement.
{"material": "amorphous Zr₀.₈Hf₀.₂O₂ on SiGe", "family": "amorphous insulators on silicon, germanium and other cubic channels", "design": {"channel": "SiGe", "host": "Zr", "guest": "Hf", "share": 0.2, "nitrogen": 0}, "what": "one cell of amorphous Zr₀.₈Hf₀.₂O₂", "formula": "Hf7Zr28O70", "method": "Quenched from the melt with the learned potential PET-MAD, which also gave the vibrations, and relaxed with its cell in r²SCAN (our DFT code). The gap with vibrations is from one snapshot, so its difference from the gap at rest is noisy. A gap is at Γ. It passes over one filled level for every 20 anions, and up to as many empty ones that are spread over fewer than ten atoms. The optical permittivity is from r²SCAN in VASP.", "check_against_measurements": {"summary": "This method failed its check, against internal photoemission from one group on 12 channels and photoemission from seven groups on silicon. Between channels, a change in the insulator's conduction edge over the channel's valence edge was 0.68 eV off (root mean square), where 0.5 was allowed and predicting no change gives 0.70. A change of insulator was 0.69 eV off for electrons, against 0.64, and 0.87 for holes, against 0.92. Without silica, both were about twice as far off as predicting no change. Against internal photoemission, the conduction edges of insulators other than silica lay 0.5 eV too low on silicon, on average, and 0.5 eV too high on germanium. Barriers for holes were 0.7 eV too high on average, and Al₂O₃'s and HfO₂'s on silicon 0.9 to 2.3 eV too high. Nine of the alloy channels weren't compared, SiGe among them. The channel's gap, which the barrier for electrons subtracts, is unchecked, as are the density, the permittivity and the bonds.", "properties": {}}, "caveats": ["By our own rule, a cell is partly crystallised if its cations' strongest Bragg peak is over half a perfect crystal's. Glassy ones have 0.15 to 0.4 of it, and some lie between.", "The hybrid's gaps of these glasses can miss those of real films by about 2 eV either way. Silica's is 9.9 eV against a measured 8.9 (Afanas'ev and Stesmans, 2000)."], "quench_ps": 14.1, "partly_crystallised": false, "density_g_cm3": 6.13, "optical_permittivity_zz": 4.498, "gap_ev": {"r2scan": 4.286, "hse06": 5.384, "dielectric_dependent_pbe0": 5.886, "dielectric_dependent_pbe0_with_vibrations": 5.607}, "cations": {"Hf": {"anions_around": 6.714, "median_bond_angstrom": 2.104}, "Zr": {"anions_around": 6.75, "median_bond_angstrom": 2.145}}, "largest_force_left_ev_angstrom": 0.021, "structure_from_learned_potential": {"lattice_angstrom": [[11.03, 0.0, 0.0], [0.0, 11.03, 0.0], [0.0, 0.0, 11.03]], "sites_fractional": [["Zr", 0.1983, 0.9481, 0.492], ["O", 0.883, 0.8734, 0.9589], ["Zr", 0.4762, 0.6673, 0.0798], ["Zr", 0.836, 0.4638, 0.8259], ["Hf", 0.8049, 0.6888, 0.5429], ["O", 0.0827, 0.7403, 0.9664], ["O", 0.3734, 0.5447, 0.2368], ["Zr", 0.7249, 0.1485, 0.8348], ["Zr", 0.6907, 0.9324, 0.6538], ["O", 0.9404, 0.6079, 0.8527], ["Zr", 0.0214, 0.5726, 0.0321], ["O", 0.7241, 0.329, 0.9011], ["O", 0.6058, 0.1067, 0.6628], ["O", 0.955, 0.2986, 0.433], ["O", 0.8787, 0.3138, 0.7126], ["O", 0.438, 0.1595, 0.5078], ["O", 0.752, 0.1168, 0.0283], ["Zr", 0.7827, 0.589, 0.2552], ["O", 0.5401, 0.22, 0.8471], ["O", 0.723, 0.7299, 0.3655], ["O", 0.7952, 0.1019, 0.3659], ["Zr", 0.2643, 0.6564, 0.857], ["O", 0.1219, 0.9834, 0.988], ["Hf", 0.9924, 0.1514, 0.7273], ["Hf", 0.485, 0.8952, 0.9061], ["O", 0.6163, 0.9697, 0.4766], ["Zr", 0.231, 0.6559, 0.3015], ["O", 0.6151, 0.9239, 0.2314], ["O", 0.3634, 0.3075, 0.6919], ["O", 0.1453, 0.7393, 0.7416], ["O", 0.7771, 0.5372, 0.6591], ["O", 0.598, 0.6105, 0.2194], ["O", 0.5408, 0.4805, 0.4173], ["O", 0.6949, 0.3053, 0.5316], ["Hf", 0.1271, 0.6303, 0.5874], ["O", 0.4581, 0.6569, 0.8742], ["O", 0.538, 0.2371, 0.3186], ["Zr", 0.6067, 0.6623, 0.7535], ["Hf", 0.753, 0.9212, 0.3552], ["O", 0.0247, 0.4756, 0.5939], ["O", 0.3131, 0.355, 0.4543], ["O", 0.7728, 0.7714, 0.7336], ["Zr", 0.0577, 0.1575, 0.0346], ["Zr", 0.4373, 0.181, 0.0295], ["O", 0.6121, 0.7881, 0.0034], ["Zr", 0.6223, 0.1604, 0.462], ["O", 0.5269, 0.4857, 0.7165], ["O", 0.0474, 0.0399, 0.1883], ["Zr", 0.8457, 0.3981, 0.545], ["O", 0.9025, 0.658, 0.1444], ["O", 0.3718, 0.3161, 0.1862], ["O", 0.9013, 0.4307, 0.0068], ["O", 0.1525, 0.1716, 0.8413], ["Zr", 0.2172, 0.3474, 0.796], ["Zr", 0.4276, 0.1389, 0.6931], ["O", 0.1684, 0.2887, 0.0571], ["O", 0.5393, 0.8417, 0.7329], ["O", 0.969, 0.7143, 0.6147], ["O", 0.3926, 0.8376, 0.0695], ["O", 0.8165, 0.873, 0.5229], ["Zr", 0.7251, 0.9345, 0.0516], ["O", 0.1215, 0.2664, 0.6396], ["O", 0.2578, 0.5231, 0.6963], ["O", 0.826, 0.0666, 0.6975], ["Zr", 0.0214, 0.8689, 0.1065], ["Zr", 0.9622, 0.7853, 0.804], ["O", 0.615, 0.6903, 0.5647], ["O", 0.1333, 0.5251, 0.1725], ["O", 0.1318, 0.7799, 0.2184], ["O", 0.9265, 0.1751, 0.8958], ["O", 0.3163, 0.8363, 0.8519], ["Zr", 0.3417, 0.1959, 0.3421], ["O", 0.183, 0.7696, 0.4691], ["Zr", 0.2067, 0.9756, 0.8244], ["Hf", 0.9797, 0.1417, 0.3283], ["O", 0.8482, 0.5472, 0.4222], ["Zr", 0.7839, 0.2953, 0.0822], ["O", 0.3594, 0.342, 0.9276], ["Zr", 0.4326, 0.9377, 0.2115], ["O", 0.8494, 0.9024, 0.1943], ["O", 0.9322, 0.2341, 0.1652], ["O", 0.1538, 0.5388, 0.4206], ["Zr", 0.5248, 0.6646, 0.4001], ["O", 0.1561, 0.2225, 0.3488], ["O", 0.3786, 0.6249, 0.5069], ["Zr", 0.5466, 0.4059, 0.8882], ["O", 0.3185, 0.0024, 0.37], ["O", 0.2984, 0.6262, 0.035], ["O", 0.4052, 0.7689, 0.2996], ["O", 0.7294, 0.414, 0.2165], ["O", 0.2801, 0.0164, 0.6465], ["O", 0.3784, 0.0595, 0.868], ["O", 0.161, 0.4886, 0.9125], ["Hf", 0.1267, 0.3601, 0.478], ["O", 0.5304, 0.0215, 0.0449], ["O", 0.0416, 0.9668, 0.7408], ["Zr", 0.5316, 0.4098, 0.2311], ["O", 0.6646, 0.9783, 0.8599], ["O", 0.5819, 0.283, 0.0805], ["O", 0.3497, 0.0971, 0.1699], ["Zr", 0.2763, 0.4418, 0.0866], ["O", 0.0442, 0.0266, 0.4576], ["O", 0.681, 0.5493, 0.8847], ["Zr", 0.4167, 0.4597, 0.5663], ["O", 0.4919, 0.484, 0.0496]]}, "structure_after_r2scan": {"lattice_angstrom": [[11.117, -0.115, 0.16], [-0.115, 11.179, -0.03], [0.16, -0.03, 10.735]], "sites_fractional": [["Zr", 0.1894, 0.9461, 0.5036], ["O", 0.8838, 0.8723, 0.9523], ["Zr", 0.4727, 0.6724, 0.0882], ["Zr", 0.8362, 0.4643, 0.8229], ["Hf", 0.8069, 0.6895, 0.5414], ["O", 0.0848, 0.7395, 0.9657], ["O", 0.3695, 0.5387, 0.2451], ["Zr", 0.7333, 0.1573, 0.8254], ["Zr", 0.6938, 0.933, 0.6545], ["O", 0.9472, 0.6037, 0.8501], ["Zr", 0.0236, 0.5711, 0.0331], ["O", 0.7283, 0.3307, 0.9048], ["O", 0.6135, 0.1101, 0.6577], ["O", 0.9569, 0.3046, 0.4271], ["O", 0.8627, 0.3114, 0.7073], ["O", 0.4409, 0.1565, 0.5078], ["O", 0.7545, 0.1216, 0.0274], ["Zr", 0.7792, 0.5899, 0.25], ["O", 0.5455, 0.2213, 0.8448], ["O", 0.724, 0.7297, 0.362], ["O", 0.7986, 0.0975, 0.3667], ["Zr", 0.2649, 0.6613, 0.8637], ["O", 0.1159, 0.981, 0.9882], ["Hf", 0.0024, 0.1343, 0.7056], ["Hf", 0.4856, 0.901, 0.9076], ["O", 0.6154, 0.9656, 0.478], ["Zr", 0.2293, 0.6592, 0.2937], ["O", 0.6142, 0.9258, 0.2299], ["O", 0.3593, 0.3007, 0.6968], ["O", 0.152, 0.736, 0.74], ["O", 0.7776, 0.5379, 0.6582], ["O", 0.5953, 0.6088, 0.2196], ["O", 0.5349, 0.4822, 0.4225], ["O", 0.6933, 0.3072, 0.5143], ["Hf", 0.1285, 0.6278, 0.5873], ["O", 0.4533, 0.657, 0.8783], ["O", 0.5345, 0.236, 0.3139], ["Zr", 0.6078, 0.6634, 0.7605], ["Hf", 0.7496, 0.9175, 0.3532], ["O", 0.0189, 0.4781, 0.5913], ["O", 0.3125, 0.3509, 0.4589], ["O", 0.7748, 0.7697, 0.7343], ["Zr", 0.0521, 0.1532, 0.0268], ["Zr", 0.4392, 0.182, 0.0315], ["O", 0.6104, 0.792, 0.9989], ["Zr", 0.6242, 0.1584, 0.4548], ["O", 0.5258, 0.4854, 0.7211], ["O", 0.0414, 0.0376, 0.1942], ["Zr", 0.8426, 0.3995, 0.5387], ["O", 0.9044, 0.6641, 0.1414], ["O", 0.3653, 0.3137, 0.186], ["O", 0.902, 0.4318, 0.0102], ["O", 0.1567, 0.1555, 0.8299], ["Zr", 0.2149, 0.3376, 0.8116], ["Zr", 0.4333, 0.1405, 0.6951], ["O", 0.1628, 0.2915, 0.0244], ["O", 0.5441, 0.8401, 0.735], ["O", 0.972, 0.7148, 0.6099], ["O", 0.394, 0.8431, 0.0712], ["O", 0.8196, 0.8722, 0.5195], ["Zr", 0.7247, 0.9393, 0.0453], ["O", 0.116, 0.2753, 0.6444], ["O", 0.2524, 0.5131, 0.6949], ["O", 0.8321, 0.0646, 0.6878], ["Zr", 0.0157, 0.8646, 0.1076], ["Zr", 0.9633, 0.7804, 0.8014], ["O", 0.6187, 0.6879, 0.5681], ["O", 0.129, 0.5184, 0.1757], ["O", 0.1222, 0.7783, 0.2198], ["O", 0.9333, 0.1691, 0.8823], ["O", 0.3201, 0.8378, 0.853], ["Zr", 0.339, 0.1946, 0.3465], ["O", 0.184, 0.7692, 0.4659], ["Zr", 0.21, 0.9713, 0.825], ["Hf", 0.9814, 0.1441, 0.3329], ["O", 0.8478, 0.5499, 0.4159], ["Zr", 0.7847, 0.2967, 0.0875], ["O", 0.365, 0.3405, 0.931], ["Zr", 0.433, 0.9411, 0.2163], ["O", 0.8446, 0.9018, 0.1883], ["O", 0.935, 0.2339, 0.164], ["O", 0.1637, 0.5381, 0.4196], ["Zr", 0.5217, 0.6625, 0.407], ["O", 0.1566, 0.2253, 0.3448], ["O", 0.3804, 0.6288, 0.5206], ["Zr", 0.5506, 0.4048, 0.8937], ["O", 0.3089, 0.0008, 0.3763], ["O", 0.2939, 0.6359, 0.0541], ["O", 0.4086, 0.7635, 0.2917], ["O", 0.7235, 0.4148, 0.2201], ["O", 0.2877, 0.012, 0.6458], ["O", 0.3802, 0.0594, 0.8718], ["O", 0.1706, 0.4949, 0.9198], ["Hf", 0.1267, 0.3635, 0.4777], ["O", 0.5327, 0.0262, 0.0486], ["O", 0.0513, 0.9548, 0.7299], ["Zr", 0.5249, 0.4119, 0.2337], ["O", 0.6686, 0.9853, 0.8556], ["O", 0.579, 0.2916, 0.0777], ["O", 0.347, 0.0949, 0.1717], ["Zr", 0.2767, 0.4428, 0.0893], ["O", 0.0462, 0.0546, 0.4916], ["O", 0.6817, 0.5485, 0.8897], ["Zr", 0.408, 0.4597, 0.5774], ["O", 0.4834, 0.4892, 0.0515]]}, "run_times": ["r²SCAN and HSE06 on the channel's crystal in our DFT code (8 atoms): 40 s on 16 vCPUs (AMD EPYC).", "melt, quench and vibrations of the glass with PET-MAD, 6 runs (105 atoms): 776 to 2,480 s each on 4 vCPUs (AMD EPYC, Intel Xeon).", "r²SCAN relaxation of the glass in our DFT code, 6 runs (105 atoms): 126 to 591 s each on 16 vCPUs (AMD EPYC, Intel Xeon).", "levels of the glass in our DFT code, once with HSE06 and twice with dielectric-dependent PBE0, 6 runs (105 atoms): 230 to 538 s each on 16 vCPUs (AMD EPYC, Intel Xeon).", "melt and quench of the insulator on the channel with PET-MAD, 10 runs (224 atoms): 1,192 to 1,478 s each on 16 vCPUs (AMD EPYC).", "r²SCAN relaxation of the stack in our DFT code, 10 runs (224 atoms): 234 to 833 s each on 16 vCPUs (AMD EPYC, Intel Xeon)."]}